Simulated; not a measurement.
{"formula": "ZrZn11Ga", "space_group": "C2/m", "property": "electric field gradients and quadrupole couplings", "method": {"name": "r²SCAN", "program": "dft", "known_error": "In our tests on 74 crystals, 83 quadrupole couplings of various elements lay typically 10% from the measured ones, and within 25% four times in five, though small ones can be far off."}, "notes": ["The gradients are for atoms at rest. Vzz is the tensor's principal value of largest size. A coupling is the size of eQVzz/h, for the isotope's tabulated quadrupole moment Q (Stone, IAEA, INDC(NDS)-0833, 2021). A site's number counts its element's sites in the structure's order.", "At Zr, Zn1, Zn2, Zn3 and Zn4, a coarser mesh of k-points may change the gradient by up to a quarter, or by 0.04 × 10²¹ V/m² where it is small."], "caution": "Some of these results are doubtful; see the notes after them.", "structure": {"cell": {"a": 5.195, "b": 12.165, "c": 6.6, "beta": 113.24}, "sites": [["Zr", "2a", 0, 0, 0], ["Zn", "2d", 0, 0.5, 0.5], ["Zn", "4e", 0.25, 0.25, 0], ["Zn", "8j", 0.1013, 0.3932, 0.2113], ["Zn", "8j", 0.1831, 0.1774, 0.3511], ["Ga", "2c", 0, 0, 0.5]], "relaxed_in": "r²SCAN", "starting_structure": "a calculated one from the Alexandria database"}, "values": {"sites": {"Zr": {"Vzz_1e21_V_per_m2": 2.12, "asymmetry": 0.54, "isotope": "91Zr", "quadrupole_coupling_size_MHz": 9.04, "highest_NQR_line_MHz": 2.58}, "Zn1": {"Vzz_1e21_V_per_m2": -1.84, "asymmetry": 0.5, "isotope": "67Zn", "quadrupole_coupling_size_MHz": 5.44, "highest_NQR_line_MHz": 1.56}, "Zn2": {"Vzz_1e21_V_per_m2": -1.11, "asymmetry": 0.52, "isotope": "67Zn", "quadrupole_coupling_size_MHz": 3.28, "highest_NQR_line_MHz": 0.938}, "Zn3": {"Vzz_1e21_V_per_m2": 1.55, "asymmetry": 0.59, "isotope": "67Zn", "quadrupole_coupling_size_MHz": 4.58, "highest_NQR_line_MHz": 1.3}, "Zn4": {"Vzz_1e21_V_per_m2": 4.39, "asymmetry": 0.86, "isotope": "67Zn", "quadrupole_coupling_size_MHz": 13.0, "highest_NQR_line_MHz": 3.5}, "Ga": {"Vzz_1e21_V_per_m2": -1.75, "asymmetry": 0.17, "Vzz_axis": "at 33° to its shortest bond (to Zn)", "isotope": "69Ga", "quadrupole_coupling_size_MHz": 7.22, "highest_NQR_line_MHz": 3.63}}}, "ground_state": {"method": "r²SCAN", "program": "dft", "energy_above_hull_meV_per_atom": 38, "magnetic_order": "none"}, "notes_on_the_results": {"notes": ["At Ga, a coarser mesh of k-points changes the gradient by 6%.", "By Löwdin's projections, Ga's p orbital along the axis of Vzz holds 1.22 electrons, and the two across it 1.20 each on average. These counts move charge from anions to cations, so they compare only between sites with like neighbours, and to about 0.03 electron. In our tests an imbalance of under 0.2 electron followed the gradient poorly.", "Where the asymmetry is near 1, Vzz's sign and axis say little."]}, "run_times": {"this_property": ["r²SCAN single point with electric field gradients, 2 runs (13 atoms): 20 s (480 k-points) and 24 s (1,120 k-points) on 16 vCPUs.", "r²SCAN single point (13 atoms, 480 k-points): 40 s on 16 vCPUs (Intel Xeon).", "Together these used 22 vCPU-minutes."]}}